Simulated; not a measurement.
{"formula": "TlFe2Br6", "space_group": "C2", "property": "orbital make-up of the electronic states", "method": {"name": "r²SCAN+U+rVV10 (U = 2.5 eV on Fe), with Löwdin's projections of the states", "program": "our DFT code", "known_error": "In our tests on eleven compounds of Cr to Ni, VASP's U, which acts on other orbitals than our DFT code's, gave the d states 1 to 9 points more of the valence edge, in one made the lowest empty state another band's, and moved the d states' centre up by up to 0.4 eV and the anion's p down by up to 0.6 in the five where those were compared, while another choice of orbitals often changes a share by 10 to 60% of itself."}, "notes": ["Our DFT code projects the states on free atoms' orbitals, made orthogonal by Löwdin's method, and our own script averages over energy, so counts and shares are approximate.", "A shell's centre is the mean energy of the middle 80% of its filled states, over all its element's atoms, and its marks are the means around their 10% and 90% points. Its count includes its share of the bonds, so a formally empty shell has one too.", "Energies are from the valence-band top, and states are counted down to −12 eV, or −17 for Tl 6s, Tl 6p and Br 4p. A shell may have gaps between its marks, so its centre is a mean and needn't be a level. Weight in a distant band can pull a mark far out, and the centre too.", "The U lowers the filled states of the shell that it acts on and raises the empty ones, so these figures depend on its size.", "The shares of the highest filled and the lowest empty state are means over any states that are degenerate with them. Those within 0.3 eV can differ, since a flatter band nearby can outweigh that state.", "The rest of the states lies in shells that aren't named, such as most elements' outer s, or in no orbital, as between the atoms. Most metals' empty p shells aren't projected on, so their neighbours' counts and shares take in part of that weight.", "These states are calculated without spin–orbit coupling, which would split Br 4p and Tl 6p.", "The remaining notes are on the crystal's structure and ground state.", "In our tests on five chlorides and bromides, the gap in r²SCAN with a U was up to 1.5 eV too narrow.", "r²SCAN+U+rVV10 can choose the wrong magnetic order, or give one to a crystal that really has none.", "With a U, an order of the d orbitals can distort a crystal far more than it really does."], "caution": "The crystal's structure or ground state is in some doubt; see the notes after the results.", "values": {"filled_shells": {"Tl 6s": {"electrons_per_atom": 2.0, "centre_eV": -3.5, "lower_mark_eV": -5.0, "upper_mark_eV": -0.4}, "Tl 6p": {"electrons_per_atom": 0.8, "centre_eV": null, "lower_mark_eV": null, "upper_mark_eV": -1.2}, "Fe 3d": {"electrons_per_atom": 6.1, "centre_eV": -4.74, "lower_mark_eV": -6.8, "upper_mark_eV": -1.0}, "Br 4p": {"electrons_per_atom": 5.5, "centre_eV": -2.07, "lower_mark_eV": -4.0, "upper_mark_eV": -0.8}}, "shares_within_0.3_eV_of_the_valence_band_top_percent": {"Fe 3d": 50, "Br 4p": 42, "Tl 6s": 6, "the rest": 2}, "shares_within_0.3_eV_of_the_conduction_band_bottom_percent": {"Fe 3d": 77, "Br 4p": 19, "Tl 6p": 1, "the rest": 2}, "shares_of_the_highest_filled_state_percent": {"Fe 3d": 61, "Br 4p": 35, "Tl 6s": 3, "the rest": 1}, "shares_of_the_lowest_empty_state_percent": {"Fe 3d": 75, "Br 4p": 21, "Tl 6p": 1, "the rest": 3}}, "structure": {"cell": {"a": 13.581, "b": 13.98, "c": 6.585, "beta": 98.45}, "sites": [["Tl", "2a", 0, 0, 0], ["Tl", "2b", 0, 0.2354, 0.5], ["Fe", "4c", 0.1925, 0.5398, 0.5101], ["Fe", "4c", 0.1948, 0.703, 0.9961], ["Br", "4c", 0.1046, 0.8273, 0.8099], ["Br", "4c", 0.1244, 0.4078, 0.3281], ["Br", "4c", 0.1273, 0.2071, 0.9556], ["Br", "4c", 0.1333, 0.0329, 0.4619], ["Br", "4c", 0.1335, 0.6843, 0.342], ["Br", "4c", 0.1401, 0.5403, 0.8408]], "relaxed_in": "r²SCAN+U+rVV10 (U = 2.5 eV on Fe)", "starting_structure": "a calculated one from the Alexandria database"}, "ground_state": {"method": "r²SCAN+U+rVV10", "program": "our DFT code", "energy_above_hull_meV_per_atom": 94, "magnetic_order": "antiferromagnetic"}, "notes_on_the_results": {"notes": ["Part of Tl 6p lies far down, among the s bands, which pull its lower mark down to −14.4 eV, and can pull its centre too, which comes out at −4.56 eV, so neither is given as a value.", "The remaining notes are on the crystal's structure and ground state.", "The crystal's relaxation began in space group C2/c with 18 atoms in the primitive cell, and didn't keep that symmetry.", "The electrons with a U may settle in several states, and this is the lowest that a search found in this cell."]}, "run_times": {"this_property": ["Our DFT code, r²SCAN+U+rVV10 single point with density of states (36 atoms, 36 k-points, 180-point k-mesh for the density of states, spin-polarised): 11 min on 16 vCPUs (Intel Xeon)."]}}